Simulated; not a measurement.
{"formula": "Y2FeB", "space_group": "R3m", "property": "magnetic ground state among collinear orders", "method": {"name": "r²SCAN+rVV10", "program": "dft", "known_error": "On metals of V to Ni other than oxides and halides in our tests, it told rightly whether a magnet has a net moment or is an antiferromagnet in 82 of 96, made strong magnets' net moments 14% too large on average, and gave moments to 13 of 22 that have no magnetic order. Its competing phases and elements may have used any of our builds. Put on one zero, their energies agreed within 0.13 meV per atom in nine of ten, but about one magnetic run in fifty ended in another state."}, "notes": ["The moments are spins alone, and a site's is that within a sphere whose radius is about 0.4 of its atom's shortest bond.", "A label such as Y1 counts that element's sites, in the structure's order.", "The polarisation is averaged over about 0.1 eV.", "Moments that are too large can reverse the polarisation's sign, as they do in iron.", "r²SCAN puts the magnetic metals Cr, Fe and Co too low in energy beside many of their compounds, so one that has been made can seem unstable, most of all where that element is among its competing phases.", "In our tests, without rVV10, r²SCAN made most magnetic metals' net moments too large, a few by over half. A weak moment can be several times too large, and even a large one may not be real."], "caution": "Some of these results are doubtful; see the notes after them.", "structure": {"cell": {"a": 3.645, "c": 21.155}, "sites": [["Y", "3a", 0, 0, 0], ["Y", "3a", 0, 0, 0.1751], ["Fe", "3a", 0, 0, 0.4199], ["B", "3a", 0, 0, 0.7554]], "relaxed_in": "r²SCAN+rVV10", "starting_structure": "a calculated one from the Alexandria database"}, "values": {"magnetic_order": "ferromagnetic", "kind_of_order_is_decided_in_this_method": true, "net_moment_μB_per_formula_unit": 1.07, "magnetisation_T": 0.15, "site_moments_μB": {"Y1": -0.14, "Y2": -0.06, "Fe": 1.66, "B": -0.08}, "spin_polarisation_at_fermi_level_percent": 64, "list_of_orders": [{"order": "parallel spins", "energy_meV_per_magnetic_atom": 0}, {"order": "spins opposed in none of the Fe–Fe pairs at 3.65 Å, none at 6.31 Å and all at 7.36 Å", "energy_meV_per_magnetic_atom": 8.4}, {"order": "spins opposed in 1/3 of the Fe–Fe pairs at 3.65 Å, 2/3 at 6.31 Å and 1/6 at 7.36 Å", "energy_meV_per_magnetic_atom": 28}, {"order": "spins opposed in 2/3 of the Fe–Fe pairs at 3.65 Å, 2/3 at 6.31 Å and 1/3 at 7.36 Å", "energy_meV_per_magnetic_atom": 63}]}, "ground_state": {"method": "r²SCAN+rVV10", "program": "dft", "energy_above_hull_meV_per_atom": 126}, "notes_on_the_results": {"notes": ["By their coarse meshes of k-points, the list's energies can be several meV off.", "This is the lowest state found from 11 collinear starts. The list's distances and energies, per Fe, are from rougher runs with fewer k-points, on the structure relaxed from parallel spins. With the full k-points, and relaxed only where that promised a gain, the best other state lies 9.0 meV per Fe higher. The list leaves out further states, from +65 up."]}}